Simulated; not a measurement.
{"formula": "C8H6Cl2LiN2O5", "space_group": "P-1", "property": "band gap", "method": {"name": "HSE06, without phonons or spin–orbit coupling, but for the values that name the coupling", "program": "dft", "known_error": ""}, "notes": ["Coordinates of k are in the reciprocal axes of the conventional cell."], "structure": {"cell": {"a": 7.745, "b": 7.88, "c": 10.285, "alpha": 94.23, "beta": 106.7, "gamma": 109.37}, "sites": [["Li", "2i", 0.1489, 0.3182, 0.0084], ["C", "2i", 0.1282, 0.3397, 0.4033], ["C", "2i", 0.1711, 0.4045, 0.5401], ["C", "2i", 0.2416, 0.4369, 0.3213], ["C", "2i", 0.3309, 0.5767, 0.6138], ["C", "2i", 0.3939, 0.6129, 0.3912], ["C", "2i", 0.4259, 0.1458, 0.4017], ["C", "2i", 0.4358, 0.6794, 0.5304], ["C", "2i", 0.4874, 0.7127, 0.3063], ["O", "2i", 0.1269, 0.8362, 0.0576], ["O", "2i", 0.1943, 0.5391, 0.9393], ["O", "2i", 0.2066, 0.3744, 0.1991], ["O", "2i", 0.3197, 0.1804, 0.006], ["O", "2i", 0.3706, 0.6346, 0.7386], ["N", "2i", 0.3155, 0.0034, 0.3403], ["N", "2i", 0.4433, 0.2134, 0.7696], ["H", "2i", 0.1809, 0.9476, 0.023], ["H", "2i", 0.1826, 0.6487, 0.98], ["H", "2i", 0.1907, 0.8731, 0.1573], ["H", "2i", 0.2356, 0.5659, 0.86], ["H", "2i", 0.3766, 0.1903, 0.9322], ["H", "2i", 0.4266, 0.2342, 0.0929], ["Cl", "2i", 0.0353, 0.2892, 0.6321], ["Cl", "2i", 0.0628, 0.8566, 0.6825]], "relaxed_in": "r²SCAN+rVV10", "starting_structure": "a measured one from the Crystallography Open Database"}, "values": {"band_gap_eV": 1.25, "gap_type": "indirect, but nearly direct", "valence_top_at": "zone-boundary point k = (0, 0.5, 0)", "conduction_bottom_at": "zone-boundary point k = (0, 0, 0.5)", "least_direct_gap_eV": 1.26, "least_direct_gap_at": "zone-boundary point k = (0, 0.5, 0)", "band_gap_with_spin_orbit_eV": 1.25}, "ground_state": {"method": "r²SCAN+rVV10", "program": "dft", "energy_above_hull_meV_per_atom": 311, "band_gap_eV": 0.9, "magnetic_order": "none"}, "notes_on_the_results": {"notes": ["Spin–orbit coupling doesn't change the gap in r²SCAN on this structure, and so is taken not to change HSE06's."]}, "run_times": {"this_property": ["HSE06 single point with band energies (48 atoms, 24 k-points, bands at 4 k-points): 59 s on 32 vCPUs (Intel Xeon).", "r²SCAN single point, 2 runs (48 atoms): 4 s (18 k-points) and 27 s (80 k-points) on 16 vCPUs.", "r²SCAN single point with band energies, 2 runs (48 atoms, 48 k-points): 22 s (bands at 68 k-points) and 58 s (bands at 179 k-points) on 16 vCPUs.", "r²SCAN+SOC single point with band energies (48 atoms, 36 k-points, with a search for the band edges over many further k-points): 60 s on 16 vCPUs (Intel Xeon).", "Together these used 77 vCPU-minutes.", "Of these, the runs added for a study of the band edges with spin–orbit coupling (methods run: r²SCAN, r²SCAN+SOC) used 46 vCPU-minutes.", "A calculation may also rest on runs that weren't added for it."]}}